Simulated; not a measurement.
{"formula": "Co3S4", "space_group": "Fd-3m", "property": "relaxed structure and ground state", "method": {"name": "PBE+D3", "program": "dft", "in_general": "The crystal is relaxed with density functional theory in a plane-wave PAW code, using PBE+D3, with spin. That is PBE, a GGA functional, with the D3(BJ) correction for dispersion forces. DFT starts from a learned potential's guess (PET-MAD or PET-OMat) where that lies near the starting structure, and from the starting structure too where the guess goes far. A few collinear magnetic orders are tried wherever a moment survives, and the relaxation keeps the starting symmetry unless such an order lowers it. All this is at 0 K, for perfectly ordered crystals, without zero-point energy, spin–orbit coupling or a Hubbard U."}, "caution": "Some of these results are doubtful; see the notes after them.", "structure": {"origin_choice": 2, "cell": {"a": 9.192}, "sites": [["Co", "8a", 0.125, 0.125, 0.125], ["Co", "16d", 0.5, 0.5, 0.5], ["S", "32e", 0.2569, 0.2569, 0.2569]], "relaxed_in": "PBE+D3", "starting_structure": "a measured one from the Crystallography Open Database", "before_relaxation": {"space_group": "Fd-3m", "origin_choice": 2, "cell": {"a": 9.401}, "sites": [["Co", "8a", 0.125, 0.125, 0.125], ["Co", "16d", 0.5, 0.5, 0.5], ["S", "32e", 0.26, 0.26, 0.26]]}}, "values": {"volume_Å3_per_atom": 13.87, "density_g_per_cm3": 5.22, "formation_energy_eV_per_atom": -0.553, "band_gap_eV": 0.0, "magnetic_order": "none"}, "measured": ["Measured at an unlisted temperature: a = 9.401 Å (Lundqvist and Westgren, Zeitschrift für anorganische und allgemeine Chemie, 1938; COD 1011005). Cells that old were often given in kX units, and so may be 0.2% too short. The relaxed volume is 6.5% smaller. In the measured cell, the relaxed fractional coordinates put every atom within 0.05 Å of its measured place."], "notes_on_the_results": {"notes": ["Relaxed Co₃S₄: space group Fd-3m, 14 atoms in the primitive cell, 13.87 Å³ per atom, 5.22 g/cm³", "Neighbours: Co1 has 4 S at 2.10 Å [CoS₄ tetrahedron]. Co2 has 6 S at 2.24 Å [CoS₆ octahedron, angles 87 to 93°]. S has 4 Co (1 at 2.10 and 3 at 2.24 Å). The shortest Co–Co distance is 3.25 Å.", "Formation energy: −0.553 eV per atom, from ferromagnetic hcp Co (space group P6_3/mmc) and orthorhombic S₈ (space group Fddd).", "D3's coefficients for Co aren't steady in this crystal. As its lengths go from 85% to 102%, their change moves D3's energy by 20 meV per atom, by the program s-dftd3. In our tests of HSE06+D3, crystals in which it moved by over 8 meV per atom typically came out 2% larger in volume than in r²SCAN+rVV10, and others 3% smaller. So this cell and its energy may be false.", "Magnetism: no moments. No lower state came from starting with parallel or opposed spins.", "Band gap (PBE+D3): none, so it is a metal. The density of states at the Fermi level, averaged over about 0.1 eV, is 0.71 per eV per atom."], "on_the_method": {"caveats": ["D3's coefficients for Co aren't steady in this crystal. As its lengths go from 85% to 102%, their change moves D3's energy by 20 meV per atom, by the program s-dftd3. In our tests of HSE06+D3, crystals in which it moved by over 8 meV per atom typically came out 2% larger in volume than in r²SCAN+rVV10, and others 3% smaller. So this cell and its energy may be false.", "D3's coefficients change steeply with this crystal's size, which may have given it a false cell, energy, modulus or magnetic order."]}}, "run_times": {"this_calculation": ["PBE+D3 single point, 15 runs: from 6 s (14 atoms, 8×8×8 k-mesh) to 45 s (28 atoms, 108 k-points, spin-polarised, light settings) on 4 vCPUs, summing to 3.9 min.", "PBE+D3 single point, 3 runs (28 atoms, 108 k-points, spin-polarised, light settings): 8 to 12 s each on 16 vCPUs (AMD EPYC), summing to 29 s.", "PBE+D3 relaxation (14 atoms, 6×6×6 k-mesh, 4 steps): 6 s on 4 vCPUs (AMD EPYC).", "PBE+D3 relaxation, 4 runs (14 atoms, 6×6×6 k-mesh, spin-polarised): from 6 s (6 steps) to 23 s (9 steps) on 16 vCPUs, summing to 47 s.", "PBE+D3 single point with band energies (14 atoms, 6×6×6 k-mesh, bands at 51 k-points): 10 s on 4 vCPUs (Intel Xeon).", "s-dftd3, D3 dispersion energies at several volumes (14 atoms): 1 s on 4 vCPUs (AMD EPYC).", "Together these used 37 vCPU-minutes."]}}